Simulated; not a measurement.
{"formula": "CoCrI6", "space_group": "C2/c", "property": "orbital make-up of the electronic states", "method": {"name": "r²SCAN+U+rVV10 (U = 2.3 eV on Co and 1 eV on Cr), with Löwdin's projections of the states", "program": "our DFT code", "known_error": "In our tests on eleven compounds of Cr to Ni, VASP's U, which acts on other orbitals than our DFT code's, gave the d states 1 to 9 points more of the valence edge, in one made the lowest empty state another band's, and moved the d states' centre up by up to 0.4 eV and the anion's p down by up to 0.6 in the five where those were compared, while another choice of orbitals often changes a share by 10 to 60% of itself."}, "notes": ["Our DFT code projects the states on free atoms' orbitals, made orthogonal by Löwdin's method, and our own script averages over energy, so counts and shares are approximate.", "A shell's centre is the mean energy of the middle 80% of its filled states, over all its element's atoms, and its marks are the means around their 10% and 90% points. Its count includes its share of the bonds, so a formally empty shell has one too.", "Energies are from the Fermi level, and states are counted down to −12 eV, or −17 for Cr 3d and I 5p. A shell may have gaps between its marks, so its centre is a mean and needn't be a level. Weight in a distant band can pull a mark far out, and the centre too.", "The U lowers the filled states of the shell that it acts on and raises the empty ones, so these figures depend on its size.", "Densities of states are of both spins, and are converged to about 5%, except beside narrow peaks and in dips. Those at the Fermi level are averaged over about 0.1 eV, so beside a steep edge they take in its tail.", "The rest of the states lies in shells that aren't named, such as most elements' outer s, or in no orbital, as between the atoms. Most metals' empty p shells aren't projected on, so their neighbours' counts and shares take in part of that weight.", "These states are calculated without spin–orbit coupling, which would split I 5p.", "The remaining notes are on the crystal's structure and ground state.", "r²SCAN+U+rVV10 can choose the wrong magnetic order, or give one to a crystal that really has none."], "caution": "The crystal's structure or ground state is in some doubt; see the notes after the results.", "values": {"filled_shells": {"Co 3d": {"electrons_per_atom": 7.4, "centre_eV": -3.95, "lower_mark_eV": -5.4, "upper_mark_eV": -1.6}, "Cr 3d": {"electrons_per_atom": 4.7, "centre_eV": -2.44, "lower_mark_eV": -3.9, "upper_mark_eV": -1.2}, "I 5p": {"electrons_per_atom": 5.3, "centre_eV": -2.0, "lower_mark_eV": -3.9, "upper_mark_eV": -0.4}}, "states_at_the_fermi_level_per_eV_per_atom": 0.86, "mean_states_per_eV_per_atom_in_ranges_from_the_fermi_level": {"−1.5 to 0 eV": 1.18, "−0.3 to 0 eV": 0.99, "0 to 0.3 eV": 0.41, "0 to 1.5 eV": 0.17}, "shares_at_the_fermi_level_percent": {"I 5p": 93, "Co 3d": 4, "Cr 3d": 2, "the rest": 1}, "states_at_the_fermi_level_per_eV_per_atom_of_its_element": {"Co 3d": 0.26, "Cr 3d": 0.17, "I 5p": 1.07}}, "structure": {"cell": {"a": 6.834, "b": 12.035, "c": 13.027, "beta": 91.21}, "sites": [["Co", "4e", 0, 0.1694, 0.25], ["Cr", "4e", 0, 0.5004, 0.25], ["I", "8f", 0.1538, 0.3366, 0.3721], ["I", "8f", 0.1759, 0.006, 0.3691], ["I", "8f", 0.1731, 0.3402, 0.8709]], "relaxed_in": "r²SCAN+U+rVV10 (U = 2.3 eV on Co and 1 eV on Cr)", "starting_structure": "a guess, made by putting other elements into another crystal's structure, and relaxing or resizing it with learned potentials"}, "ground_state": {"method": "r²SCAN+U+rVV10", "program": "our DFT code", "energy_above_hull_meV_per_atom": 72, "magnetic_order": "ferromagnetic"}, "notes_on_the_results": {"notes": ["Within 1.5 eV of the Fermi level the density of states, per eV and atom and averaged over about 0.1 eV, is highest (1.54) at the lower end of that range. Unaveraged, it is under 0.002, as in a gap or a very light band, from about +0.17 to +1.27 eV.", "The remaining notes are on the crystal's structure and ground state.", "The electrons with a U may settle in several states, and this is the lowest that a search found in this cell.", "The crystal comes out as a metal with its U, which suits insulators: a U favours moments, and an order of charges or orbitals that would open a gap can be missed."]}, "run_times": {"this_property": ["Our DFT code, r²SCAN+U+rVV10 single point with density of states (16 atoms, 108 k-points, 605-point k-mesh for the density of states, spin-polarised): 6.2 min on 16 vCPUs (Intel Xeon)."]}}